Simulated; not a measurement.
{"formula": "Sr2CuAgAs2", "space_group": "P-6m2", "property": "spin–orbit splittings at the band edges", "method": {"name": "r²SCAN with spin–orbit coupling", "program": "dft", "known_error": "In our tests on 11 semiconductors with no atom heavier than tellurium, r²SCAN's split-off energies were typically 5% under the measured ones (in Carrier and Wei, arXiv:cond-mat/0403409), while its gaps are usually too narrow, and its spin splittings have had only one test against measurement (Sakano et al., arXiv:1205.3005)."}, "notes": ["The bands, and so the gap, were made self-consistent with spin–orbit coupling, with no atom moved."], "caution": "The crystal's structure or ground state is in some doubt; see the notes after the results.", "values": {"r²SCAN_gap_without_the_coupling_eV": 0.21, "r²SCAN_gap_with_the_coupling_eV": 0.17, "valence_top_at": "Γ", "conduction_bottom_at": "Γ", "valence_spin_splitting_meV": 0, "valence_spin_splitting_coefficient_α_eV_Å": "under 0.05", "conduction_spin_splitting_meV": 0, "conduction_spin_splitting_coefficient_α_eV_Å": "under 0.05"}, "structure": {"cell": {"a": 4.407, "c": 8.458}, "sites": [["Sr", "2g", 0, 0, 0.2474], ["Cu", "1c", "1/3", "2/3", 0], ["Ag", "1f", "2/3", "1/3", 0.5], ["As", "1d", "1/3", "2/3", 0.5], ["As", "1e", "2/3", "1/3", 0]], "relaxed_in": "r²SCAN", "starting_structure": "a calculated one from the Open Quantum Materials Database"}, "ground_state": {"method": "r²SCAN", "program": "dft", "energy_above_hull_meV_per_atom": 26, "magnetic_order": "none"}, "notes_on_the_results": {"notes": ["Without the coupling, neither edge is a threefold level that lies clear of the other bands, so no split-off energy is given.", "Spins at the valence edge: the band's two branches lie within 1 meV of each other. Near Γ they have no splitting that is linear in k, or one with a coefficient under 0.05 eV Å. The fit gives about 0.017, which is too small to be resolved here.", "Spins at the conduction edge: the band's two branches lie within 1 meV of each other. Near Γ they have no splitting that is linear in k, or one with a coefficient under 0.05 eV Å.", "The remaining notes are on the crystal's structure and ground state.", "In r²SCAN, a gap as narrow as this crystal's is often half the real one, or less."]}, "run_times": {"this_property": ["r²SCAN+SOC single point with band energies (6 atoms, 144 k-points, with a search for the band edges over many further k-points): 28 s on 16 vCPUs (AMD EPYC)."]}}